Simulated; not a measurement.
{"formula": "CaCo2As2", "space_group": "I4/mmm", "property": "surface energy and work function", "of": {"face": "(0 0 1)", "terminations": ["As, with 2 Co at 1.15 Å beneath it as cut", "Ca, with As at 1.38 Å beneath it as cut"]}, "method": {"name": "r²SCAN on a slab", "program": "dft", "known_error": "In our r²SCAN tests on four faces of Fe and Ni, work functions were 0.25 to 1.0 eV too low, and Fe's mean surface energy matched measurement; other magnets' are untested."}, "notes": ["Those differ slightly, which adds to the error of any difference between the runs, and can by itself fail a check.", "The slab was started in the crystal's magnetic order, and no other was tried at the face.", "The surface stress is rough: in our test on one face of a metal, it went from 0.8 to 1.9 N/m with the mesh and the thickness.", "The moments are sizes, for each element's outermost atoms, however deep those lie. Each is within a sphere whose radius is about 0.4 of its atom's shortest bond, so a change in that bond at the face changes the value by that alone.", "The cut breaks 24.9 Ca–As (3.15 Å) and 6.2 As–As (2.75 Å) bonds per nm², for the two new faces together.", "The slab's two sides differ, so its energy and stress are their means, and any pair of numbers is in the order of the terminations.", "The slab is bare and stoichiometric. A learned potential (PET-OMat) chose its cut and starting positions, from which r²SCAN relaxed it, with its middle held. A reconstruction may have been missed, and no other thickness was tried.", "The remaining notes are on the crystal's structure and ground state.", "r²SCAN puts the magnetic metals Cr, Fe and Co too low in energy beside many of their compounds, so one that has been made can seem unstable, most of all where that element is among its competing phases.", "r²SCAN can give a metal moments that are too large, or that the real one lacks, and can choose the wrong order."], "structure": {"cell": {"a": 4.005, "c": 10.099}, "sites": [["Ca", "2a", 0, 0, 0], ["Co", "4d", 0, 0.5, 0.25], ["As", "4e", 0, 0, 0.3638]], "relaxed_in": "r²SCAN", "starting_structure": "a calculated one from the Materials Project", "slab": {"atoms": 15, "thickness_A": 15.1, "surface_cell": {"a": 4.01, "b": 4.01, "gamma": 90.0}}}, "values": {"mean_surface_energy_J_per_m2": 0.89, "work_function_eV": [4.87, 2.29], "mean_tensile_surface_stress_averaged_over_directions_N_per_m": 1.0, "outer_atoms_move_out_from_slab_middle_A": [{"As": 0.0}, {"Ca": -0.29}], "moment_within_spheres_of_topmost_atoms_μB": [{"Co": 0.75}, {"Co": 1.29}], "their_moment_within_spheres_in_the_crystal_μB": [{"Co": 0.86}, {"Co": 0.86}]}, "ground_state": {"method": "r²SCAN", "program": "dft", "energy_above_hull_meV_per_atom": 1, "magnetic_order": "ferromagnetic"}, "notes_on_the_results": {"notes": ["Another cut of this face gives 0.84 J/m²."]}, "run_times": {"this_property": ["The learned potential PET-OMat, first guess at the structure, which DFT may not use (5 atoms): 6 s on 4 vCPUs (Intel Xeon).", "The learned potential PET-OMat, screening and relaxations of candidate slabs, 3 runs (at most 96 atoms): from 40 s (1 face) to 1.9 min (12 faces) on 16 vCPUs (AMD EPYC), summing to 3.2 min.", "r²SCAN relaxation in a fixed cell, 2 runs (spin-polarised, cell with vacuum): 6.5 min (15 atoms, 81 k-points, 9 steps) and 23 min (20 atoms, 45 k-points, 5 steps) on 16 vCPUs (AMD EPYC).", "r²SCAN single point, 8 runs (spin-polarised): from 28 s (5 atoms, 3,528 k-points) to 2.6 min (30 atoms, 100 k-points, cell with vacuum) on 16 vCPUs (AMD EPYC), summing to 11 min.", "r²SCAN single point, 2 runs (5 atoms, 2,548 k-points, spin-polarised): 75 s to 2.4 min each on 4 vCPUs (AMD EPYC).", "r²SCAN relaxation in a fixed cell, 3 runs (spin-polarised, cell with vacuum): from 50 s (15 atoms, 81 k-points, 9 steps) to 2.3 min (30 atoms, 36 k-points, 6 steps) on 16 vCPUs (AMD EPYC), summing to 4.9 min.", "Together these used 13 vCPU-hours.", "These runs were for 5 cuts of its faces together."]}}